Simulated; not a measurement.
{"formula": "CsYCoBr6", "space_group": "C2", "property": "refractive index and optical absorption", "method": {"name": "r²SCAN+U+rVV10 by independent particles, moved to HSE06's gap, without excitons, local fields, phonons or spin–orbit coupling", "program": "dft", "known_error": "We have no test on magnets, and in our tests on 54 other crystals with direct gaps over 1.2 eV, it missed the refractive index measured below the gap by 3% on average."}, "notes": ["In a magnet one shift for all transitions is crude, and those within an ion's own shell, which colour many such crystals, are missing.", "The onsets share the error of HSE06's gap. In our tests on 44 magnetic insulators of 3d metals, HSE06 missed the measured gap, mostly an edge of absorption, by 0.7 eV on average, and was usually too wide.", "The remaining notes are on the crystal's structure and ground state.", "The crystal's structure is within 0.1 Å of space group P312.", "In our tests on five chlorides and bromides, the gap in r²SCAN with a U was up to 1.5 eV too narrow.", "r²SCAN+U+rVV10 can choose the wrong magnetic order, or give one to a crystal that really has none.", "With a U, an order of the d orbitals can distort a crystal far more than it really does."], "caution": "The crystal's structure or ground state is in some doubt; see the notes after the results.", "values": {"refractive_index_at_long_wavelengths": 1.75, "electronic_permittivity": 3.06, "refractive_index_at_589_nm": 1.79, "refractive_index_at_589_nm_by_polarisation": {"along c": 1.77, "nearly perpendicular to the ac plane": 1.79, "at 3° from a": 1.79}, "birefringence_at_long_wavelengths": 0.017, "birefringence_at_589_nm": 0.022, "abbe_number": 29, "onset_of_direct_absorption_at_1_per_μm_eV": 4.16, "onset_above_band_gap_eV": 0.23, "onset_of_direct_absorption_at_10_per_μm_eV": 4.83, "direct_absorption_at_589_nm_per_μm": 0, "efficiency_of_an_ideal_solar_cell_0.5_μm_thick_by_direct_absorption_percent": 0.0}, "structure": {"cell": {"a": 6.926, "b": 12.06, "c": 8.101, "beta": 90.01}, "sites": [["Cs", "2a", 0, 0, 0], ["Y", "2b", 0, 0.6662, 0.5], ["Co", "2b", 0, 0.3335, 0.5], ["Br", "4c", 0.1299, 0.4906, 0.3059], ["Br", "4c", 0.1666, 0.1867, 0.3093], ["Br", "4c", 0.1956, 0.8222, 0.3085]], "relaxed_in": "r²SCAN+U+rVV10 (U = 2.3 eV on Co)", "starting_structure": "a calculated one from the Alexandria database"}, "ground_state": {"method": "r²SCAN+U+rVV10", "program": "dft", "energy_above_hull_meV_per_atom": 56, "magnetic_order": "ferromagnetic", "kind_of_order_is_decided_in_this_method": false}, "notes_on_the_results": {"notes": ["Every transition is moved up by 0.96 eV, which makes the least direct gap 4.13 eV, as in HSE06. The band gap in HSE06 is 3.93 eV, and without a phonon or the flip of a spin nothing is absorbed between the two.", "The transition across r²SCAN+U+rVV10's least direct gap, at Γ, is weak: its Kane energy 2|p|²/m is 0.09 eV, as a mean over polarisations. The first transition at that point whose mean Kane energy is 1 eV or more lies 1.50 eV higher.", "Some polarisation reaches 1 per μm at 4.13 eV, and at 4.36 eV all of them do, a spread of 0.24 eV. The first polarisation lies along a and the last at 10° from c, 81° apart. In between, the strongest absorption falls back to 1.6 per μm, at 4.33 eV.", "Up to 11 eV, the mean ε₂, smoothed by 0.1 eV, has peaks of 0.78 at 4.9 eV, 2.7 at 6.6 eV, 4.1 at 8.2 eV and 3.7 at 9.8 eV.", "The remaining notes are on the crystal's structure and ground state.", "The crystal's relaxation began in space group P312 with 9 atoms in the primitive cell, and didn't keep that symmetry.", "The magnetic order is undecided, since the lowest states are too close to rank with confidence.", "The gap depends on the order: in r²SCAN+U+rVV10 and on the same k-points, another state, with opposed spins and no net moment, has a gap that is 0.07 eV wider."]}, "run_times": {"this_property": ["HSE06 single point with band energies (9 atoms, 3×3×3 k-mesh, bands at 6 k-points, spin-polarised): 30 s on 16 vCPUs (AMD EPYC).", "r²SCAN+U+rVV10 single point with independent-particle optics (9 atoms, 180 k-points, 109 bands, k·p interpolation between the k-points, spin-polarised): 2.1 min on 16 vCPUs (Intel Xeon).", "r²SCAN+U+rVV10 single point with independent-particle optics (9 atoms, 180 k-points, 1 k-point for the optics, 33 empty bands, spin-polarised): 2.0 min on 16 vCPUs (Intel Xeon).", "Together these used 73 vCPU-minutes."]}}